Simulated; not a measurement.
{"property": "adsorption energy", "adsorbate": "AlEt3", "adsorbate_name": "triethylaluminium", "adsorbate_formula": "C6H15Al", "surface": "bare RuAl(110)", "series": ["Adsorption of compounds of Al on bare RuAl(110), changing the ligands", "Adsorption of AlEt3 on bare silicides and aluminides, changing the compound"], "definition": "The energy of the slab with one adsorbate, less those of the relaxed clean slab and the free adsorbate, so that a negative one means binding. It has no zero-point, thermal or spin–orbit term.", "method": "Plane-wave PAW DFT, with a dipole correction and Gaussian smearing of 0.2 eV, extrapolated to none. r²SCAN+rVV10 relaxed the slabs at a cutoff of 570 eV with a shifted 2×2 mesh, and their energies are single points with a Γ-centred 3×3 mesh. rev-vdW-DF2 and vdW-DF2 each relaxed the lowest structure and its references again, with no search of its own (so a looser form may be lower in it) and with the slab scaled to its own lattice, at 510 eV (570 for vdW-DF2). The free adsorbate is in a box, at Γ with 0.01 eV of smearing, relaxed from a conformer that the learned potential OrbMol chose. The DFT code's cutoffs are the middle of a smooth edge, and its single points have its search for lower electronic states. The slab's runs have no spin, though r²SCAN+rVV10 would lower the clean one's free energy at this smearing by 0.04 eV by making it magnetic, which is probably an artefact.", "slab": "The slab was cut from the bulk crystal, with 4 atomic layers. The lowest 2 are held at the bulk's places. Its cell has 32 Ru and 32 Al, and one adsorbate on one side, which is 1.00 per nm².", "search": "The learned potential PET-MAD with D3 and another learned potential proposed poses from 240 starts and 48 further moves. DFT took a few steps in 10 trials, and went on to relax 4. The search was for the whole molecule, and didn't look for its reactions, whose products may lie much lower. Starts were put in contact, so a barrier may lie between the gas and a structure here.", "known_errors": "Against 16 measured energies of NH₃ and small organic molecules on Cu, Ag, Au and Pt, r²SCAN+rVV10 failed our check. It missed them by 0.22 eV on average (31% of their mean), always binding too strongly, and changes between like cases by 0.22 eV (42%). The other methods' errors in the energies were 11% in rev-vdW-DF2, 34% in vdW-DF2 and 55% in RPBE (4 cases). None of those adsorbates had Al. Against the RPA on its own structures, on Cu, Ru, Mo and TiN, r²SCAN+rVV10 bound molecules more strongly by 0.42 eV on average (44%, in 38 cases), and atoms and radicals by 0.45 eV (12%, in 17). rev-vdW-DF2 did so by 21% and 13%. In 70 random cases, two searches that were at least as thorough as this one differed by over 0.05 eV in five (by up to 1.2 eV, or about 50%), and in a sixth only one of them found a minimum with the molecule whole. So a lower structure is missed in a few per cent or more. In 25 cases, 1.3 to 2 times the area moved the energy by 0.02 eV on average (1%), and 0.19 at most. On ten metallic faces two more held layers moved CO's and O's energies by 0.06 eV on average (2%), and by 0.13 at most.", "notes": ["The energies count from a single molecule, but its vapour can be largely dimers or larger clusters, from which it would bind less strongly."], "adsorption_energy_eV": {"r²SCAN+rVV10": -2.75, "rev-vdW-DF2": -2.38, "vdW-DF2": -1.1}, "agreement": "The 3 functionals agree on the sign. They span 1.65 eV, or 60% of r²SCAN+rVV10's value.", "log10_of_the_desorption_rate_per_s": {"about": "Only an estimate, which takes the binding energy for the barrier. Its prefactor of 1e16 per second is assumed, and could be off by two or three powers of ten. Each 0.1 eV of error in the energy is about another, and r²SCAN+rVV10 mostly binds too strongly, so the true rate is probably higher, and may lie outside the range. A reaction may come first.", "150 °C": {"r²SCAN+rVV10": -17, "range_over_the_functionals": [-17, 3]}, "300 °C": {"r²SCAN+rVV10": -8, "range_over_the_functionals": [-8, 6]}}, "in_r²SCAN+rVV10": {"geometry": {"about": "A bond here is a distance within 0.4 Å of the sum of two covalent radii, or 0.3 Å with H.", "binding": "Its Al is bonded to 1 Al and 2 Ru of the surface; 2 of its C are each bonded to 1 Ru of the surface; 2 of its H are each bonded to 1 Ru of the surface.", "bonds_to_the_surface": {"adsorbate Al (which had bonds to 3 C) to surface Ru": {"ang": [2.5, 2.67], "bond_index_ICOBI": [0.32, 0.23]}, "adsorbate C (which had bonds to 1 C, 2 H and 1 Al) to surface Ru": {"ang": [2.31, 2.52], "bond_index_ICOBI": [0.4, 0.17]}, "adsorbate H (which had bonds to 1 C) to surface Ru": {"ang": [2.02, 2.02], "bond_index_ICOBI": [0.07, 0.07]}, "adsorbate Al (which had bonds to 3 C) to surface Al": {"ang": [2.69], "bond_index_ICOBI": [0.34]}}, "height_of_its_lowest_Al_over_the_outermost_Al_and_Ru_ang": 2.14, "its_most_changed_bonds_free_and_adsorbed_ang": {"Al–C": [[1.963, 2.204], [1.963, 2.014], [1.963, 2.002]], "C–H": [[1.092, 1.13], [1.099, 1.135], [1.092, 1.12], [1.098, 1.124]], "C–C": [[1.534, 1.523], [1.534, 1.526], [1.534, 1.532]]}, "angles_free_and_adsorbed_deg": {"at its bonded Al": [[119.9, 120.0, 120.1], [106.4, 109.7, 112.7]]}, "largest_move_in_the_slab_but_for_H_ang": {"Ru": 0.21}, "shortest_distance_to_its_periodic_images_ang": 3.19}, "parts_of_the_energy_eV": {"straining_the_slab": 0.32, "straining_the_adsorbate": 1.58, "between_its_periodic_images_without_the_slab": -0.02, "joining_the_two_in_those_shapes": -4.63}, "rVV10's_term_within_the_whole_eV": -0.76, "bader_charges_e": {"net_on_the_adsorbate's_atoms": 0.23, "at_its_closest_bonds_before_and_after": {"adsorbate H (which had bonds to 1 C)": [-0.03, -0.03], "adsorbate Al (which had bonds to 3 C)": [2.32, 2.26], "surface Al": [1.72, 1.86], "adsorbate C (which had bonds to 1 C, 2 H and 1 Al)": [-0.7, -0.42]}}, "dipole_of_the_free_adsorbate_debye": 0.01, "work_function_clean_and_covered_eV": [4.82, 4.04], "d_band_centre_of_the_clean_site_from_the_fermi_level_eV": {"Ru": -0.92}, "other_relaxed_structures": [{"binding": "Its Al is bonded to 1 Al and 2 Ru of the surface; 2 of its C are each bonded to 1 Ru of the surface.", "closest_bonds": ["adsorbate Al (which had bonds to 3 C) to surface Ru, 2.46 Å", "adsorbate Al (which had bonds to 3 C) to surface Ru, 2.51 Å"], "energy_from_the_same_zero_eV": -2.73}, {"binding": "Its Al is bonded to 1 Al and 2 Ru of the surface; 2 of its C are each bonded to 1 Ru of the surface; 3 of its H are each bonded to 1 Ru of the surface.", "closest_bonds": ["adsorbate Al (which had bonds to 3 C) to surface Ru, 2.50 Å", "adsorbate Al (which had bonds to 3 C) to surface Ru, 2.67 Å"], "energy_from_the_same_zero_eV": -2.7}], "structure": {"about": "In Å, from the slab's nearest atom, with z along the outward normal.", "cell_ang": [[11.907, 0.0, 0.0], [-5.954, 8.42, 0.0], [0.0, 0.0, 27.0]], "adsorbate": ["Al -1.71 -0.63 1.95", "C -4.90 -0.03 2.62", "C -3.56 0.54 2.18", "H -5.24 0.39 3.58", "H -5.73 0.26 1.92", "H -4.90 -1.11 2.70", "H -2.90 0.43 3.08", "H -3.61 1.64 2.16", "C -2.83 -3.40 2.74", "C -1.91 -2.24 3.11", "H -2.47 -3.86 1.77", "H -2.78 -4.24 3.45", "H -3.87 -3.11 2.63", "H -2.21 -1.87 4.11", "H -0.89 -2.62 3.25", "C -0.33 1.76 3.16", "C -0.06 0.40 2.49", "H -0.92 2.42 2.52", "H -0.88 1.63 4.09", "H 0.60 2.29 3.40", "H 0.41 -0.30 3.19", "H 0.80 0.55 1.77"], "nearest_atoms_of_the_slab": ["Ru 0.00 0.00 0.00", "Ru -3.00 -4.21 -0.15", "Ru -5.98 0.03 -0.14", "Ru -3.08 0.04 -0.03", "Al -4.51 2.17 -0.26", "Al 1.44 2.17 -0.23", "Al -1.54 -2.07 -0.32", "Al -1.53 2.09 -0.24", "Ru 2.92 0.04 -0.25", "Al -4.50 -2.10 -0.25", "Ru -0.04 -4.19 -0.24", "Al -1.52 -6.31 -0.20", "Al 1.45 -2.10 -0.20", "Ru -0.09 4.25 -0.23", "Ru -2.99 4.25 -0.21", "Al -7.49 -2.04 -0.20"]}}, "as_the_other_functionals_relaxed_it": {"rev-vdW-DF2": {"lattice_longer_by_percent": 0.5, "bond_from_its_Al_to_Ru_ang": 2.51}, "vdW-DF2": {"lattice_longer_by_percent": 2.7, "binding": "Its Al is bonded to 1 Al and 2 Ru of the surface; 1 of its C is bonded to 1 Ru of the surface.", "bond_from_its_Al_to_Ru_ang": 2.6}}, "orbital_levels_from_the_vacuum_eV": {"about": "An empty level within 1.2 eV of the vacuum is left out.", "r²SCAN+rVV10": {"free_adsorbate": {"highest_filled": -5.91}}}, "runs_below": "They are those on the slab with its adsorbate, and any that ran out of memory. The references' had like inputs, and are left out with their warnings. The first steps were stopped after six on purpose, which the DFT code can call a failure.", "run_times": ["relaxations with a learned potential, and not DFT (86 atoms): 36 s on one shared H100.", "search for poses with the learned potential PET-MAD-S 1.6.0 and D3 (86 atoms): 1,007 s on 16 vCPUs (AMD EPYC).", "r²SCAN+rVV10 first steps from several poses in the DFT code, 3 runs (86 atoms): 442 to 916 s each on 8 vCPUs (AMD EPYC, Intel Xeon).", "r²SCAN+rVV10 relaxation, 4 runs (86 atoms): 56 to 126 s each on 8 vCPUs (AMD EPYC, Intel Xeon).", "r²SCAN+rVV10 single point, 4 runs (86 atoms): 219 to 540 s each on 8 vCPUs (AMD EPYC, Intel Xeon).", "rev-vdW-DF2 relaxation (86 atoms): 141 s on 8 vCPUs (AMD EPYC).", "rev-vdW-DF2 single point (86 atoms): 78 s on 8 vCPUs (AMD EPYC).", "vdW-DF2 relaxation (86 atoms): 370 s on 8 vCPUs (AMD EPYC).", "vdW-DF2 single point (86 atoms): 128 s on 8 vCPUs (AMD EPYC)."]}